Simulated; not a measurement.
{"formula": "NaPuF4", "space_group": "P4/mmm", "property": "magnetic ground state among collinear orders", "method": {"name": "r²SCAN", "program": "dft", "known_error": "On compounds of Ce, Yb and the actinides in our tests, it told rightly whether a magnet has a net moment or is an antiferromagnet in 29 of 41, and gave moments to 30 of 43 that have no magnetic order."}, "notes": ["The moments are spins alone, and a site's is that within a sphere whose radius is about 0.4 of its atom's shortest bond.", "A partly filled 5f shell has several states in r²SCAN, and a calculation can end in one that is up to 0.1 eV per atom above the lowest, with another gap and another ranking of the magnetic orders.", "The moments on plutonium are the spins alone, without the orbital moment, which opposes the spin and is usually as large or larger. The real moments on plutonium, and their order, may be quite different, or they may vanish. With five 5f electrons plutonium's real moment is about 1 μB at most, and with six it is zero, so a larger spin here doesn't mean a larger real moment.", "r²SCAN puts the filled 5f levels of plutonium too high and the empty ones too low, so the real gap may be much wider than r²SCAN's, as it was by 1.5 to 2 eV in our tests of three dioxides."], "caution": "Some of these results are doubtful; see the notes after them.", "values": {"magnetic_order": "antiferromagnetic", "kind_of_order_is_decided_in_this_method": true, "net_moment_μB_per_formula_unit": 0.0, "site_moments_μB": {"Pu": [4.47, -4.47]}, "list_of_orders_from_another_structure_or_filling": [{"order": "spins opposed in half of the Pu–Pu pairs at 3.93 Å and all at 5.56 Å", "energy_meV_per_magnetic_atom": -140}, {"order": "the ground state's order (spins opposed in half of the Pu–Pu pairs at 3.93 Å and 2/3 at 5.56 Å)", "energy_meV_per_magnetic_atom": -140}, {"order": "spins opposed in all of the Pu–Pu pairs at 3.93 Å and 1/3 at 5.56 Å", "energy_meV_per_magnetic_atom": -115}, {"order": "parallel spins", "energy_meV_per_magnetic_atom": 0}]}, "structure": {"cell": {"a": 3.946, "c": 5.547}, "sites": [["Na", "1a", 0, 0, 0], ["Pu", "1d", 0.5, 0.5, 0.5], ["F", "4i", 0, 0.5, 0.259]], "relaxed_in": "r²SCAN", "starting_structure": "a calculated one from the Alexandria database"}, "ground_state": {"method": "r²SCAN", "program": "dft", "energy_above_hull_meV_per_atom": 10}, "notes_on_the_results": {"notes": ["By their coarse meshes of k-points, the list's energies can be several meV off.", "Spins are opposed in half of the Pu–Pu pairs at 3.95 Å and in none at 5.55 Å. The spins form alternating (100) layers, 3.9 Å apart.", "This is the lowest state found from ten collinear starts. The list's distances and energies, per Pu, are from rougher runs with fewer k-points, on the structure to which parallel spins first relaxed. With the two compared states relaxed and with the full k-points, this state lies 3.4 meV per Pu below parallel spins. The order that is lowest in the list has no final run to set against this one, so the pattern of the opposed spins is in doubt. The list leaves out further states, from +0.1 up. In the list, the state at 0 is a metal.", "Parallel spins gain 149 meV per Pu on leaving the crystal's symmetry, under which the electrons share a degenerate level's orbitals equally. That comes from filling some of those orbitals rather than others, together with the distortion, and mostly from the filling if the atoms hardly move. The comparison of the orders allows for it.", "Spin–orbit coupling, which the search of orders leaves out, splits an f shell's levels by itself, so the real crystal may gain nothing by distorting.", "In its magnetic order, a distortion strains the crystal by up to 1.0%, which is averaged out in the structure that is given.", "The list is from before parallel spins gained 149 meV per Pu, so its differences hold much of that gain, and aren't couplings of the spins.", "Its bands and formation energy have no values with spin–orbit coupling, since the further runs for that didn't find the crystal's gap again, even without the coupling.", "The sizes of their spin moments in μB with the coupling, and in brackets without it, are: Pu 4.31 (4.47)."]}}